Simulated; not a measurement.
{"formula": "C12H12Fe2O8S2", "space_group": "P-1", "property": "relaxed structure and formation energy", "method": {"name": "r²SCAN+rVV10", "program": "dft", "known_error": "On molecular and organic crystals with hydrogen in our tests, none with a Hubbard U, it put 14 formation energies 0.1 eV per atom below their measured enthalpies, and made volumes 5% too small, on average. Its competing phases and elements may have used any of our builds. Put on one zero, their energies agreed within 0.13 meV per atom in nine of ten, but about one magnetic run in fifty ended in another state."}, "notes": ["The hull is built from a list of measured and predicted phases of these elements, in the same method. Most of those were relaxed by a learned potential and then loosely by DFT, which in a few left the potential's cell as it was.", "In our tests the cohesive energies of 22 transition metals missed by 0.4 eV per atom on average, and a compound carries its elements' errors in proportion.", "The formation energy leaves out zero-point energy, which matters with so much hydrogen.", "The cohesive energy is relative to free atoms, and not to free molecules.", "An organic compound can lie far above the hull and still keep, since its bonds change only over high barriers.", "The groups are judged by their atoms' distances, and leave out bonds to metals.", "A label such as Fe1 counts that element's sites, in the structure's order.", "Our list of phases has no other structure of this formula, so none was compared.", "In a crystal of molecules, the gap in r²SCAN+rVV10 was typically 35 to 45% narrower than by G₀W₀ in our tests."], "values": {"formation_energy_eV_per_atom": -0.446, "energy_above_hull_meV_per_atom": 284, "cohesive_energy_eV_per_atom": 4.87, "band_gap_eV": 2.67, "gap_is_direct": false, "least_direct_gap_eV": 2.69, "density_g_per_cm3": 1.85, "volume_Å3_per_atom": 11.46, "magnetic_order": "none", "covalent_groups_of_non_metals_per_formula_unit": {"C6H12O2S2": 1, "CO": 6}, "dimensions_of_bonding": 0, "is_polar": false, "nearest_neighbours_Å": {"H–C": 1.09, "C–O": 1.14, "Fe–C": 1.76, "C–S": 1.83}, "neighbours": {"Fe1 and Fe2": "3 C at 1.76 to 1.77 Å, 2 S at 2.25 to 2.27 Å and 1 Fe at 2.50 Å", "H1, H2, H3, H4, H5, H6, H7, H8, H9, H10, H11 and H12": "1 C at 1.09 to 1.10 Å", "C1, C3, C4, C5, C7 and C8": "1 O at 1.14 to 1.15 Å and 1 Fe at 1.76 to 1.77 Å (O–C–Fe 178 to 180°)", "C2 and C10": "2 H at 1.09 Å (108 to 109° apart), 1 C at 1.51 Å and 1 S at 1.83 to 1.84 Å (C–C–S 108 to 111°)", "C6, C9, C11 and C12": "2 H at 1.09 to 1.10 Å (108 to 109° apart), 1 O at 1.41 to 1.42 Å and 1 C at 1.51 Å (O–C–C 108 to 114°)", "O1, O2, O3, O4, O6 and O7": "1 C at 1.14 to 1.15 Å", "O5 and O8": "2 C at 1.41 to 1.42 Å (112 to 114° apart)", "S1 and S2": "1 C at 1.83 to 1.84 Å and 2 Fe at 2.25 to 2.27 Å"}, "lowest_mixture_of_other_formulas": [{"formula": "H2O", "space_group": "R-3", "share_of_atoms": 0.5, "formation_energy_eV_per_atom": -1.067, "structure_is_from": "the Materials Project"}, {"formula": "C", "share_of_atoms": 0.326}, {"formula": "FeS2", "space_group": "Pnnm", "share_of_atoms": 0.083, "formation_energy_eV_per_atom": -0.57, "structure_is_from": "the Materials Project"}, {"formula": "Fe2O3", "space_group": "R-3c", "share_of_atoms": 0.069, "formation_energy_eV_per_atom": -1.735, "structure_is_from": "the Materials Project"}, {"formula": "CO2", "space_group": "Pa-3", "share_of_atoms": 0.021, "formation_energy_eV_per_atom": -1.384, "structure_is_from": "the Materials Project"}], "energy_above_that_mixture_meV_per_atom": 284}, "structure": {"cell": {"a": 8.101, "b": 9.331, "c": 11.064, "alpha": 89.94, "beta": 80.86, "gamma": 87.42}, "sites": [["Fe", "2i", 0.0601, 0.3325, 0.2611], ["Fe", "2i", 0.192, 0.1805, 0.0825], ["H", "2i", 0.0478, 0.8898, 0.2669], ["H", "2i", 0.0526, 0.0153, 0.3864], ["H", "2i", 0.1802, 0.1403, 0.5515], ["H", "2i", 0.2671, 0.9684, 0.5807], ["H", "2i", 0.3919, 0.414, 0.4168], ["H", "2i", 0.3999, 0.3528, 0.6223], ["H", "2i", 0.3853, 0.7069, 0.4029], ["H", "2i", 0.3879, 0.622, 0.6125], ["H", "2i", 0.4196, 0.8096, 0.7638], ["H", "2i", 0.4945, 0.3583, 0.1965], ["H", "2i", 0.4941, 0.1594, 0.7661], ["H", "2i", 0.5078, 0.0384, 0.6403], ["C", "2i", 0.0197, 0.6585, 0.5819], ["C", "2i", 0.0197, 0.0197, 0.6823], ["C", "2i", 0.0615, 0.231, 0.9745], ["C", "2i", 0.1013, 0.5763, 0.8018], ["C", "2i", 0.1853, 0.4833, 0.2437], ["C", "2i", 0.1922, 0.0615, 0.6237], ["C", "2i", 0.2785, 0.0143, 0.0217], ["C", "2i", 0.3522, 0.2882, 0.0115], ["C", "2i", 0.446, 0.1378, 0.6814], ["C", "2i", 0.4803, 0.272, 0.2631], ["C", "2i", 0.4869, 0.2604, 0.5942], ["C", "2i", 0.4901, 0.3296, 0.3894], ["O", "2i", 0.0262, 0.7332, 0.0926], ["O", "2i", 0.0737, 0.6562, 0.4792], ["O", "2i", 0.207, 0.5178, 0.8427], ["O", "2i", 0.2697, 0.5792, 0.2318], ["O", "2i", 0.2717, 0.1205, 0.7164], ["O", "2i", 0.3391, 0.9074, 0.9824], ["O", "2i", 0.457, 0.3576, 0.9657], ["O", "2i", 0.4728, 0.2157, 0.4736], ["S", "2i", 0.0444, 0.8754, 0.7918], ["S", "2i", 0.2851, 0.1815, 0.2633]], "relaxed_in": "r²SCAN+rVV10", "before_relaxation": {"source": "a measured one from the Crystallography Open Database", "space_group": "P-1", "cell": {"a": 8.224, "b": 9.766, "c": 11.153, "alpha": 88.96, "beta": 81.06, "gamma": 88.23}, "sites": [["Fe", "2i", 0.0576, 0.3296, 0.2597], ["Fe", "2i", 0.1912, 0.1833, 0.0867], ["H", "2i", 0.0321, 0.9145, 0.2768], ["H", "2i", 0.0338, 0.0225, 0.3794], ["H", "2i", 0.1892, 0.1156, 0.56], ["H", "2i", 0.2601, 0.9699, 0.5906], ["H", "2i", 0.3909, 0.3923, 0.4193], ["H", "2i", 0.3973, 0.3282, 0.6218], ["H", "2i", 0.4136, 0.7114, 0.3985], ["H", "2i", 0.4167, 0.6293, 0.6053], ["H", "2i", 0.4379, 0.7858, 0.7567], ["H", "2i", 0.475, 0.3532, 0.2133], ["H", "2i", 0.4929, 0.1474, 0.7524], ["H", "2i", 0.4983, 0.0533, 0.6396], ["C", "2i", 0.0258, 0.658, 0.5828], ["C", "2i", 0.0273, 0.0078, 0.6825], ["C", "2i", 0.0671, 0.2325, 0.9725], ["C", "2i", 0.1034, 0.5821, 0.8047], ["C", "2i", 0.1814, 0.4781, 0.243], ["C", "2i", 0.1971, 0.0493, 0.6249], ["C", "2i", 0.2732, 0.019, 0.0312], ["C", "2i", 0.3539, 0.2879, 0.0136], ["C", "2i", 0.4442, 0.1335, 0.6799], ["C", "2i", 0.4694, 0.276, 0.2697], ["C", "2i", 0.4776, 0.2552, 0.5973], ["C", "2i", 0.4795, 0.326, 0.3947], ["O", "2i", 0.011, 0.7344, 0.0989], ["O", "2i", 0.0785, 0.6556, 0.4841], ["O", "2i", 0.203, 0.5282, 0.8468], ["O", "2i", 0.2607, 0.5718, 0.2303], ["O", "2i", 0.2758, 0.1071, 0.7146], ["O", "2i", 0.3281, 0.916, 0.9976], ["O", "2i", 0.4562, 0.3543, 0.9673], ["O", "2i", 0.4676, 0.2149, 0.4767], ["S", "2i", 0.0468, 0.868, 0.7928], ["S", "2i", 0.2761, 0.1867, 0.2685]]}}, "measured": ["Measured at an unlisted temperature: a = 8.224 Å, b = 9.766 Å, c = 11.153 Å, α = 88.96°, β = 81.06° and γ = 88.23° (Song et al., Organometallics, 2004; COD 4060243). The relaxed volume is 6.7% smaller. In the measured cell, the relaxed fractional coordinates put every atom but H within 0.20 Å of its measured place, and every H within 0.29 Å. A measured place of H is often rough, above all where it was found with X-rays, which hardly see H and put it too near the atom that it is bonded to. One C atom's nearest O in the measured crystal lies at 1.12 Å, and in the relaxed one those two lie 1.15 Å apart. Either the calculation or the measurement may be at fault, since published coordinates are often much less sure than the cell."], "notes_on_the_results": {"notes": ["DFT reaches this structure both by itself and after a learned potential has taken the relaxation's first steps. No distortion of lower symmetry was looked for, except any that an order of spins or orbitals brings, so the crystal may be unstable against one.", "Its volume ends 7% smaller than in the measured structure from which it began. The calculation leaves out thermal and zero-point expansion.", "The strongest bonds, judged by their lengths, form separate Fe₄H₂₄C₂₄O₁₆S₄ groups, and the shortest contact between those is H–O at 2.45 Å. Between atoms other than H it is O–O at 2.91 Å.", "The formation energy is relative to ferromagnetic bcc Fe, H₂ molecules, graphite, O₂ molecules and orthorhombic S₈.", "The FeS₂ in the mixture lies 7 meV per atom below its usual form, which is in space group Pa-3 (COD 7700358).", "No moments survive from a start with parallel spins.", "The band gap is indirect, from the zone-boundary point k = (0.5, 0, 0) to the zone-boundary point k = (0, 0.5, 0). The least direct gap lies at the zone-boundary point k = (0.5, 0.5, 0). Here k is in the reciprocal axes of the conventional cell."]}, "run_times": {"relaxation_and_ground_state": ["The learned potential PET-OMat, first guess at the structure, which DFT may not use (72 atoms): 30 s on 4 vCPUs (Intel Xeon).", "r²SCAN+rVV10 single point, 2 runs (72 atoms, 12 k-points, spin-polarised): 10 to 35 s each on 16 vCPUs.", "r²SCAN+rVV10 relaxation, 4 runs (72 atoms): from 6 s (12 k-points, 2 steps) to 33 s (8 k-points, 9 steps) on 16 vCPUs, summing to 80 s.", "r²SCAN+rVV10 single point with band energies, 2 runs (72 atoms, 12 k-points): 20 s (bands at 68 k-points) and 58 s (bands at 60 k-points) on 16 vCPUs.", "Together these used 56 vCPU-minutes."]}}